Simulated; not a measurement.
{"formula": "MgSiO3", "space_group": "C2/c", "property": "Seebeck coefficient against doping and temperature", "of": {"carriers": "holes"}, "method": {"name": "Boltzmann equation at a constant relaxation time, on HSE06's bands with spin–orbit coupling, as our own script fitted them to its levels and r²SCAN's", "program": "The DFT code and BoltzTraP2 26.3.1"}, "notes": ["BoltzTraP2 interpolated the bands from 356 k-points that symmetry leaves distinct, and misses further points near the edges by about 2 meV.", "Each mass is that of one parabolic band with as many holes and the same conductivity or Seebeck coefficient.", "While one sign of carrier conducts, the coefficient depends on how the relaxation time changes with energy, and not on its length. The second set of values has scattering in proportion to the density of states, which in doped crystals missed measurements by more, nearly always falling short, and sometimes had the wrong sign.", "Doping only moves the Fermi level in the static crystal's bands, which is crude at 10²¹ per cm³. Phonon drag and polarons are left out, and whether the crystal can be so doped or so heated isn't calculated.", "The remaining notes are on the crystal's structure and ground state.", "A real form can lie above another if it is made at high pressure or temperature. DFT can also misrank two forms, as r²SCAN puts rutile above anatase, and hcp Co above bcc.", "The gap in r²SCAN is typically 20 to 30% too narrow, by our tests."], "caution": "Some of these results are doubtful; see the notes after them.", "values": {"net_doping_per_cm3": [1e+18, 1e+19, 1e+20, 1e+21], "seebeck_coefficient_microvolt_per_K": {"300 K": [699, 501, 306, 133], "600 K": [779, 581, 383, 188], "900 K": [807, 609, 410, 211]}, "seebeck_coefficient_with_scattering_by_density_of_states_microvolt_per_K": {"300 K": [640, 442, 248, 82], "600 K": [734, 535, 339, 155], "900 K": [781, 583, 385, 193]}, "seebeck_coefficient_by_axis_microvolt_per_K": {"best conducting": {"300 K": [705, 507, 312, 140], "600 K": [786, 587, 389, 194], "900 K": [811, 613, 414, 214]}, "second": {"300 K": [665, 467, 270, 88], "600 K": [728, 529, 331, 134], "900 K": [761, 563, 364, 166]}, "third": {"300 K": [688, 490, 292, 102], "600 K": [752, 553, 355, 161], "900 K": [802, 604, 406, 214]}}, "conductivity_over_relaxation_time_1e18_per_ohm_m_s": {"300 K": [0.011, 0.11, 1.1, 11], "600 K": [0.0099, 0.099, 0.98, 9.4], "900 K": [0.0084, 0.084, 0.83, 7.9]}, "conductivity_over_relaxation_time_by_axis_1e18_per_ohm_m_s": {"best conducting": {"300 K": [0.027, 0.27, 2.7, 28], "600 K": [0.026, 0.26, 2.6, 25], "900 K": [0.022, 0.22, 2.2, 21]}, "second": {"300 K": [0.0042, 0.042, 0.41, 3.1], "600 K": [0.0026, 0.026, 0.26, 2.1], "900 K": [0.0018, 0.018, 0.17, 1.5]}, "third": {"300 K": [0.0017, 0.017, 0.17, 1.5], "600 K": [0.0013, 0.013, 0.12, 1.1], "900 K": [0.00099, 0.0099, 0.098, 0.89]}}, "fermi_level_below_the_valence_band_top_eV": {"300 K": [-0.14, -0.08, -0.02, 0.06], "600 K": [-0.35, -0.23, -0.11, 0.03], "900 K": [-0.57, -0.39, -0.21, -0.02]}, "conductivity_mass_in_electron_masses": {"300 K": [2.5, 2.5, 2.5, 2.6], "600 K": [2.9, 2.9, 2.9, 3.0], "900 K": [3.4, 3.4, 3.4, 3.6]}, "seebeck_mass_in_electron_masses": {"300 K": [4.9, 4.9, 5.0, 5.2], "600 K": [4.6, 4.6, 4.5, 4.3], "900 K": [3.8, 3.8, 3.8, 3.5]}, "highest_power_factor_over_relaxation_time_1e10_W_per_m_K2_s": {"300 K": 19, "600 K": 33, "900 K": 35}, "doping_at_that_power_factor_per_cm3": {"300 K": 1e+21, "600 K": 1e+21, "900 K": 1e+21}, "seebeck_coefficient_at_that_power_factor_microvolt_per_K": {"300 K": 133, "600 K": 188, "900 K": 211}, "gap_of_these_bands_eV": 6.64}, "structure": {"cell": {"a": 9.39, "b": 8.818, "c": 4.993, "beta": 102.45}, "sites": [["Mg", "4e", 0, 0.0958, 0.25], ["Mg", "4e", 0, 0.7286, 0.25], ["Si", "8f", 0.2017, 0.4095, 0.2853], ["O", "8f", 0.1211, 0.2656, 0.1322], ["O", "8f", 0.1218, 0.0916, 0.6408], ["O", "8f", 0.1469, 0.4419, 0.5785]], "relaxed_in": "r²SCAN", "starting_structure": "a calculated one from the Materials Project"}, "ground_state": {"method": "r²SCAN", "program": "dft", "energy_above_hull_meV_per_atom": 9, "magnetic_order": "none"}, "notes_on_the_results": {"notes": ["The bands are r²SCAN's, corrected by a fit to HSE06's own levels at 41 k-points. Near the edges the fit misses a point that is left out of it by about 2 meV, on average.", "The bands have a gap of 6.64 eV, against a gap of 5.57 eV in r²SCAN with spin–orbit coupling.", "Within 0.3 eV of their top, the valence bands have maxima at the zone-boundary point k = (1, 0, 0) (one valley) and at a point near k = (0.68, 0.02, 0.17) (2 valleys, 0.28 eV lower). Here k is in the reciprocal axes of the conventional cell. Valleys with a barrier of under 15 meV between them count as one.", "The values without an axis are for grains of all orientations side by side. In so low a symmetry the axes are the conductivity's principal ones, which are found anew at each doping and temperature. It can conduct under 5% as well along the third as it does at best, so the coefficient there is of little use.", "The highest power factor is sought among the dopings of 10¹⁷ to 10²¹ per cm³ that give the coefficient the carriers' own sign, and leave the Fermi level within 0.5 eV of the gap. At 300, 600 and 900 K it is still rising at one of those limits.", "The remaining notes are on the crystal's structure and ground state.", "The crystal lies 9 meV per atom above another structure of this formula, a measured one (COD 1548551) in space group P2_1/c."], "on_the_method": {"known_error": "In our only tests with gaps over 1 eV in r²SCAN, on three oxides and TiCoSb, whose gaps reach 2.2 eV, it fell short of all 14 measured coefficients, typically by a third."}}, "run_times": {"this_property": ["r²SCAN+SOC single point with band energies, 6 runs (20 atoms, 48 k-points): from 11 s (bands at 42 k-points) to 31 s (bands at 98 k-points) on 16 vCPUs (AMD EPYC), summing to 2.3 min.", "Gaussian-process model of a hybrid's correction to the bands, 3 runs: 2 s each on 4 vCPUs (AMD EPYC), summing to 6 s.", "HSE06+SOC single point with band energies, 2 runs (20 atoms, 24 k-points, light settings): 71 s (bands at 12 k-points) and 2.1 min (bands at 18 k-points) on 16 vCPUs (AMD EPYC).", "BoltzTraP2, band interpolation and Boltzmann transport (20 atoms, 9 bands, 356 irreducible k-points): 5 s on 4 vCPUs (AMD EPYC).", "BoltzTraP2, band interpolation and search for valleys (20 atoms, 9 bands, 356 irreducible k-points): 3 s on 4 vCPUs (AMD EPYC).", "Together these used 90 vCPU-minutes."]}}